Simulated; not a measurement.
{"formula": "YCuZn", "space_group": "P-62m", "property": "orbital make-up of the electronic states", "method": {"name": "r²SCAN, with Löwdin's projections of the states", "program": "our DFT code", "known_error": "In our tests on 61 crystals, our DFT code and VASP agreed within 0.05 eV on a centre and 1 point on a share nine times in ten, but another choice of orbitals often changes a share by 10 to 60% of itself, and typically moves a centre by 0.1 eV, or by 0.3 for an early metal's d and 0.7 for a metal's p."}, "notes": ["Our DFT code projects the states on free atoms' orbitals, made orthogonal by Löwdin's method, and our own script averages over energy, so counts and shares are approximate.", "A shell's centre is the mean energy of the middle 80% of its filled states, over all its element's atoms, and its marks are the means around their 10% and 90% points. Its count includes its share of the bonds, so a formally empty shell has one too.", "In our tests against measurement (in arXiv:1505.05245 and arXiv:2007.11150), r²SCAN put the d states of Zn and Cd 1.6 to 3.2 eV too high.", "Energies are from the Fermi level, and states are counted down to −12 eV, or −17 for Y 4d and Zn 3d. A shell may have gaps between its marks, so its centre is a mean and needn't be a level. Weight in a distant band can pull a mark far out, and the centre too.", "Densities of states are of both spins, and are converged to about 5%, except beside narrow peaks and in dips. Those at the Fermi level are averaged over about 0.1 eV, so beside a steep edge they take in its tail.", "The rest of the states lies in shells that aren't named, such as most elements' outer s, or in no orbital, as between the atoms. Most metals' empty p shells aren't projected on, so their neighbours' counts and shares take in part of that weight.", "The d shell of Y is wide enough to take in part of the neighbours' states, so its weight in the filled states and at the Fermi level can be too high."], "structure": {"cell": {"a": 7.043, "c": 3.885}, "sites": [["Y", "3f", 0.4133, 0, 0], ["Cu", "1a", 0, 0, 0], ["Cu", "2d", "1/3", "2/3", 0.5], ["Zn", "3g", 0.7625, 0, 0.5]], "relaxed_in": "r²SCAN", "starting_structure": "a calculated one from the Alexandria database"}, "values": {"filled_shells": {"Y 4d": {"electrons_per_atom": 2.4, "centre_eV": -2.02, "lower_mark_eV": -5.0, "upper_mark_eV": -0.2}, "Cu 3d": {"electrons_per_atom": 9.7, "centre_eV": -3.34, "lower_mark_eV": -3.8, "upper_mark_eV": -2.9}, "Zn 3d": {"electrons_per_atom": 10.0, "centre_eV": -7.18, "lower_mark_eV": -7.4, "upper_mark_eV": -7.0}}, "states_at_the_fermi_level_per_eV_per_atom": 0.6, "mean_states_per_eV_per_atom_in_ranges_from_the_fermi_level": {"−1.5 to 0 eV": 0.51, "−0.3 to 0 eV": 0.69, "0 to 0.3 eV": 0.64, "0 to 1.5 eV": 0.49}, "shares_at_the_fermi_level_percent": {"Y 4d": 56, "Cu 3d": 5, "the rest": 39}, "states_at_the_fermi_level_per_eV_per_atom_of_its_element": {"Y 4d": 1.0, "Cu 3d": 0.085, "Zn 3d": 0.009}}, "ground_state": {"method": "r²SCAN", "program": "our DFT code", "energy_above_hull_meV_per_atom": 8, "magnetic_order": "none"}, "notes_on_the_results": {"notes": ["Within 1.5 eV of the Fermi level the density of states, per eV and atom and averaged over about 0.1 eV, is highest (0.72) at +0.30 eV. It stays above half of that from −1.13 to +1.03 eV. Within 1.5 eV of the Fermi level it is lowest (0.20) at the lower end of that range."]}, "run_times": {"this_property": ["Our DFT code, r²SCAN single point with density of states (9 atoms, 324 k-points, 2,057-point k-mesh for the density of states): 21 s on 16 vCPUs (AMD EPYC)."]}}